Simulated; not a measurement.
{"series": "Monolayers of α-In₂Se₃'s type, with Se–X–Te–X–Se from the bottom", "what_changes": "the element X", "about": "These values are gathered from the members' own records, and the series may have further members that aren't given here. A pair of members is compared in the methods that have both. The methods disagree on it if two put it in opposite orders, each by more than any stated margin, and it's otherwise too close to tell if one is within that margin. Signs are counted likewise. A percentage is null where the mean size is within the margin. Agreement between methods doesn't show that they're right.", "quantities": [{"quantity": "the size of the polarisation, in pC/m", "methods_and_checks": ["Plane-wave PAW DFT in VASP, for free-standing layers with static nuclei, each in its method's own structure. Any values in HSE06 or the RPA are instead single points on the r²SCAN+rVV10 structures. Each layer's type of structure is assumed, and it may never have been made in that form. The cell is hexagonal, with 5 atoms. In the polar form the planes are stacked as AbBcA from the bottom, so that the lower metal is fourfold and the upper one sixfold, and reversal swaps those. The polar shift is the middle anion's height over the metals' mean. A metal counts as sixfold if its second distance to that anion is under 1.38 times its first, unless both metals' are over 1.3 times and they have slid over 0.3 of the lattice constant from the stacking AbCaB. The barrier is the top of the path over the polar form, with that form's lattice held. Polarisations, energies and gaps weren't checked against measurements. r²SCAN+rVV10's polar displacements are 21% off those measured in bulk crystals."], "members": [{"member": "Al₂Se₂Te (Se–Al–Te–Al–Se from the bottom)", "note": "In r²SCAN+rVV10, r²SCAN, PBEsol and LDA another form lies lower. In PBEsol and LDA its path has a deeper well, and so a climb that is greater than the barrier. In r²SCAN+rVV10, r²SCAN, PBEsol and LDA its energies are single points with 18×18 k-points, which is finer than in most cases. Its own record lists a doubt.", "r²SCAN+rVV10": 15.14, "r²SCAN": 15.12, "PBEsol": 13.61, "LDA": 13.77, "HSE06": 15.21}, {"member": "In₂Se₂Te (Se–In–Te–In–Se from the bottom)", "note": "In r²SCAN+rVV10, r²SCAN, PBEsol and LDA another form lies lower. In r²SCAN+rVV10, r²SCAN, PBEsol and LDA its path has a deeper well, and so a climb that is greater than the barrier. In r²SCAN+rVV10, r²SCAN, PBEsol and LDA its energies are single points with 18×18 k-points, which is finer than in most cases. In PBEsol, PBEsol with spin–orbit coupling and LDA a gap is under 0.15 eV, or closed. So small a gap is rough, since the k-mesh and the smearing can move it by a few hundredths of an eV or more. Its HSE06 values are at 500 eV and 9×9 k-points, which is finer than in most cases. Its own record lists a doubt.", "r²SCAN+rVV10": 10.2, "r²SCAN": 10.11, "PBEsol": 9.08, "LDA": 9.19, "HSE06": 10.49}], "agreement": {"margin": 0.1, "all methods": {"on_each_member's_sign": {"agree": 2, "disagree": 0}, "on_each_pair's_order": {"agree": 1, "disagree": 0}}, "r²SCAN against r²SCAN+rVV10": {"on_each_member's_sign": {"agree": 2, "disagree": 0}, "on_each_pair's_order": {"agree": 1, "disagree": 0}, "mean_difference": -0.055, "mean_absolute_difference_as_percent_of_the_mean_size": 0.4, "mean_absolute_difference_in_changes_between_members_as_percent_of_their_mean_size": 1.4}, "PBEsol against r²SCAN+rVV10": {"on_each_member's_sign": {"agree": 2, "disagree": 0}, "on_each_pair's_order": {"agree": 1, "disagree": 0}, "mean_difference": -1.33, "mean_absolute_difference_as_percent_of_the_mean_size": 10.5, "mean_absolute_difference_in_changes_between_members_as_percent_of_their_mean_size": 8.3}, "LDA against r²SCAN+rVV10": {"on_each_member's_sign": {"agree": 2, "disagree": 0}, "on_each_pair's_order": {"agree": 1, "disagree": 0}, "mean_difference": -1.19, "mean_absolute_difference_as_percent_of_the_mean_size": 9.4, "mean_absolute_difference_in_changes_between_members_as_percent_of_their_mean_size": 7.3}, "HSE06 against r²SCAN+rVV10": {"on_each_member's_sign": {"agree": 2, "disagree": 0}, "on_each_pair's_order": {"agree": 1, "disagree": 0}, "mean_difference": 0.18, "mean_absolute_difference_as_percent_of_the_mean_size": 1.4, "mean_absolute_difference_in_changes_between_members_as_percent_of_their_mean_size": 4.5}}}, {"quantity": "the barrier to uniform reversal with the lattice held, in meV per cell", "methods_and_checks": ["Plane-wave PAW DFT in VASP, for free-standing layers with static nuclei, each in its method's own structure. Any values in HSE06 or the RPA are instead single points on the r²SCAN+rVV10 structures. Each layer's type of structure is assumed, and it may never have been made in that form. The cell is hexagonal, with 5 atoms. In the polar form the planes are stacked as AbBcA from the bottom, so that the lower metal is fourfold and the upper one sixfold, and reversal swaps those. The polar shift is the middle anion's height over the metals' mean. A metal counts as sixfold if its second distance to that anion is under 1.38 times its first, unless both metals' are over 1.3 times and they have slid over 0.3 of the lattice constant from the stacking AbCaB. The barrier is the top of the path over the polar form, with that form's lattice held. Polarisations, energies and gaps weren't checked against measurements. r²SCAN+rVV10's polar displacements are 21% off those measured in bulk crystals."], "members": [{"member": "Al₂Se₂Te (Se–Al–Te–Al–Se from the bottom)", "note": "In r²SCAN+rVV10, r²SCAN, PBEsol and LDA another form lies lower. In PBEsol and LDA its path has a deeper well, and so a climb that is greater than the barrier. In r²SCAN+rVV10, r²SCAN, PBEsol and LDA its energies are single points with 18×18 k-points, which is finer than in most cases. Its own record lists a doubt.", "r²SCAN+rVV10": 66.76, "r²SCAN": 80.38, "PBEsol": 29.17, "LDA": 29.49, "HSE06": 58.91}, {"member": "In₂Se₂Te (Se–In–Te–In–Se from the bottom)", "note": "In r²SCAN+rVV10, r²SCAN, PBEsol and LDA another form lies lower. In r²SCAN+rVV10, r²SCAN, PBEsol and LDA its path has a deeper well, and so a climb that is greater than the barrier. In r²SCAN+rVV10, r²SCAN, PBEsol and LDA its energies are single points with 18×18 k-points, which is finer than in most cases. In PBEsol, PBEsol with spin–orbit coupling and LDA a gap is under 0.15 eV, or closed. So small a gap is rough, since the k-mesh and the smearing can move it by a few hundredths of an eV or more. Its HSE06 values are at 500 eV and 9×9 k-points, which is finer than in most cases. Its own record lists a doubt.", "r²SCAN+rVV10": 10.71, "r²SCAN": 22.32, "PBEsol": 10.62, "LDA": 10.13, "HSE06": 24.52}], "agreement": {"margin": 0.5, "all methods": {"on_each_member's_sign": {"agree": 2, "disagree": 0}, "on_each_pair's_order": {"agree": 1, "disagree": 0}}, "r²SCAN against r²SCAN+rVV10": {"on_each_member's_sign": {"agree": 2, "disagree": 0}, "on_each_pair's_order": {"agree": 1, "disagree": 0}, "mean_difference": 12.6, "mean_absolute_difference_as_percent_of_the_mean_size": 32.6, "mean_absolute_difference_in_changes_between_members_as_percent_of_their_mean_size": 3.6}, "PBEsol against r²SCAN+rVV10": {"on_each_member's_sign": {"agree": 2, "disagree": 0}, "on_each_pair's_order": {"agree": 1, "disagree": 0}, "mean_difference": -18.8, "mean_absolute_difference_as_percent_of_the_mean_size": 48.6, "mean_absolute_difference_in_changes_between_members_as_percent_of_their_mean_size": 66.9}, "LDA against r²SCAN+rVV10": {"on_each_member's_sign": {"agree": 2, "disagree": 0}, "on_each_pair's_order": {"agree": 1, "disagree": 0}, "mean_difference": -18.9, "mean_absolute_difference_as_percent_of_the_mean_size": 48.9, "mean_absolute_difference_in_changes_between_members_as_percent_of_their_mean_size": 65.5}, "HSE06 against r²SCAN+rVV10": {"on_each_member's_sign": {"agree": 2, "disagree": 0}, "on_each_pair's_order": {"agree": 1, "disagree": 0}, "mean_difference": 2.98, "mean_absolute_difference_as_percent_of_the_mean_size": 28.0, "mean_absolute_difference_in_changes_between_members_as_percent_of_their_mean_size": 38.6}}}, {"quantity": "the energy with sixfold metals and the middle anion centred (AbCaB) over the polar form's, on that form's lattice, in meV per cell", "methods_and_checks": ["Plane-wave PAW DFT in VASP, for free-standing layers with static nuclei, each in its method's own structure. Any values in HSE06 or the RPA are instead single points on the r²SCAN+rVV10 structures. Each layer's type of structure is assumed, and it may never have been made in that form. The cell is hexagonal, with 5 atoms. In the polar form the planes are stacked as AbBcA from the bottom, so that the lower metal is fourfold and the upper one sixfold, and reversal swaps those. The polar shift is the middle anion's height over the metals' mean. A metal counts as sixfold if its second distance to that anion is under 1.38 times its first, unless both metals' are over 1.3 times and they have slid over 0.3 of the lattice constant from the stacking AbCaB. The barrier is the top of the path over the polar form, with that form's lattice held. Polarisations, energies and gaps weren't checked against measurements. r²SCAN+rVV10's polar displacements are 21% off those measured in bulk crystals."], "members": [{"member": "Al₂Se₂Te (Se–Al–Te–Al–Se from the bottom)", "note": "In r²SCAN+rVV10, r²SCAN, PBEsol and LDA another form lies lower. In PBEsol and LDA its path has a deeper well, and so a climb that is greater than the barrier. In r²SCAN+rVV10, r²SCAN, PBEsol and LDA its energies are single points with 18×18 k-points, which is finer than in most cases. Its own record lists a doubt.", "r²SCAN+rVV10": 88.32, "r²SCAN": 130.44, "PBEsol": -70.63, "LDA": -71.3, "HSE06": 113.57}, {"member": "In₂Se₂Te (Se–In–Te–In–Se from the bottom)", "note": "In r²SCAN+rVV10, r²SCAN, PBEsol and LDA another form lies lower. In r²SCAN+rVV10, r²SCAN, PBEsol and LDA its path has a deeper well, and so a climb that is greater than the barrier. In r²SCAN+rVV10, r²SCAN, PBEsol and LDA its energies are single points with 18×18 k-points, which is finer than in most cases. In PBEsol, PBEsol with spin–orbit coupling and LDA a gap is under 0.15 eV, or closed. So small a gap is rough, since the k-mesh and the smearing can move it by a few hundredths of an eV or more. Its HSE06 values are at 500 eV and 9×9 k-points, which is finer than in most cases. Its own record lists a doubt.", "r²SCAN+rVV10": 2.12, "r²SCAN": 61.12, "PBEsol": -44.87, "LDA": -67.9, "HSE06": 99.12}], "agreement": {"margin": 0.5, "all methods": {"on_each_member's_sign": {"agree": 0, "disagree": 2}, "on_each_pair's_order": {"agree": 0, "disagree": 1}}, "r²SCAN against r²SCAN+rVV10": {"on_each_member's_sign": {"agree": 2, "disagree": 0}, "on_each_pair's_order": {"agree": 1, "disagree": 0}, "mean_difference": 50.6, "mean_absolute_difference_as_percent_of_the_mean_size": 111.8, "mean_absolute_difference_in_changes_between_members_as_percent_of_their_mean_size": 19.6}, "PBEsol against r²SCAN+rVV10": {"on_each_member's_sign": {"agree": 0, "disagree": 2}, "on_each_pair's_order": {"agree": 0, "disagree": 1}, "mean_difference": -103.0, "mean_absolute_difference_as_percent_of_the_mean_size": 227.7, "mean_absolute_difference_in_changes_between_members_as_percent_of_their_mean_size": 129.9}, "LDA against r²SCAN+rVV10": {"on_each_member's_sign": {"agree": 0, "disagree": 2}, "on_each_pair's_order": {"agree": 0, "disagree": 1}, "mean_difference": -115.0, "mean_absolute_difference_as_percent_of_the_mean_size": 253.9, "mean_absolute_difference_in_changes_between_members_as_percent_of_their_mean_size": 103.9}, "HSE06 against r²SCAN+rVV10": {"on_each_member's_sign": {"agree": 2, "disagree": 0}, "on_each_pair's_order": {"agree": 1, "disagree": 0}, "mean_difference": 61.1, "mean_absolute_difference_as_percent_of_the_mean_size": 135.2, "mean_absolute_difference_in_changes_between_members_as_percent_of_their_mean_size": 83.2}}}, {"quantity": "the polar shift, in Å", "methods_and_checks": ["Plane-wave PAW DFT in VASP, for free-standing layers with static nuclei, each in its method's own structure. Any values in HSE06 or the RPA are instead single points on the r²SCAN+rVV10 structures. Each layer's type of structure is assumed, and it may never have been made in that form. The cell is hexagonal, with 5 atoms. In the polar form the planes are stacked as AbBcA from the bottom, so that the lower metal is fourfold and the upper one sixfold, and reversal swaps those. The polar shift is the middle anion's height over the metals' mean. A metal counts as sixfold if its second distance to that anion is under 1.38 times its first, unless both metals' are over 1.3 times and they have slid over 0.3 of the lattice constant from the stacking AbCaB. The barrier is the top of the path over the polar form, with that form's lattice held. Polarisations, energies and gaps weren't checked against measurements. r²SCAN+rVV10's polar displacements are 21% off those measured in bulk crystals."], "members": [{"member": "Al₂Se₂Te (Se–Al–Te–Al–Se from the bottom)", "note": "In r²SCAN+rVV10, r²SCAN, PBEsol and LDA another form lies lower. In PBEsol and LDA its path has a deeper well, and so a climb that is greater than the barrier. In r²SCAN+rVV10, r²SCAN, PBEsol and LDA its energies are single points with 18×18 k-points, which is finer than in most cases. Its own record lists a doubt.", "r²SCAN+rVV10": 0.376, "r²SCAN": 0.378, "PBEsol": 0.392, "LDA": 0.388}, {"member": "In₂Se₂Te (Se–In–Te–In–Se from the bottom)", "note": "In r²SCAN+rVV10, r²SCAN, PBEsol and LDA another form lies lower. In r²SCAN+rVV10, r²SCAN, PBEsol and LDA its path has a deeper well, and so a climb that is greater than the barrier. In r²SCAN+rVV10, r²SCAN, PBEsol and LDA its energies are single points with 18×18 k-points, which is finer than in most cases. In PBEsol, PBEsol with spin–orbit coupling and LDA a gap is under 0.15 eV, or closed. So small a gap is rough, since the k-mesh and the smearing can move it by a few hundredths of an eV or more. Its HSE06 values are at 500 eV and 9×9 k-points, which is finer than in most cases. Its own record lists a doubt.", "r²SCAN+rVV10": 0.417, "r²SCAN": 0.42, "PBEsol": 0.43, "LDA": 0.425}], "agreement": {"margin": 0.01, "all methods": {"on_each_member's_sign": {"agree": 2, "disagree": 0}, "on_each_pair's_order": {"agree": 1, "disagree": 0}}, "r²SCAN against r²SCAN+rVV10": {"on_each_member's_sign": {"agree": 2, "disagree": 0}, "on_each_pair's_order": {"agree": 1, "disagree": 0}, "mean_difference": 0.0025, "mean_absolute_difference_as_percent_of_the_mean_size": 0.6, "mean_absolute_difference_in_changes_between_members_as_percent_of_their_mean_size": 2.4}, "PBEsol against r²SCAN+rVV10": {"on_each_member's_sign": {"agree": 2, "disagree": 0}, "on_each_pair's_order": {"agree": 1, "disagree": 0}, "mean_difference": 0.0145, "mean_absolute_difference_as_percent_of_the_mean_size": 3.7, "mean_absolute_difference_in_changes_between_members_as_percent_of_their_mean_size": 7.3}, "LDA against r²SCAN+rVV10": {"on_each_member's_sign": {"agree": 2, "disagree": 0}, "on_each_pair's_order": {"agree": 1, "disagree": 0}, "mean_difference": 0.01, "mean_absolute_difference_as_percent_of_the_mean_size": 2.5, "mean_absolute_difference_in_changes_between_members_as_percent_of_their_mean_size": 9.8}}}, {"quantity": "the gap, in eV", "methods_and_checks": ["Plane-wave PAW DFT in VASP, for free-standing layers with static nuclei, each in its method's own structure. Any values in HSE06 or the RPA are instead single points on the r²SCAN+rVV10 structures. Each layer's type of structure is assumed, and it may never have been made in that form. The cell is hexagonal, with 5 atoms. In the polar form the planes are stacked as AbBcA from the bottom, so that the lower metal is fourfold and the upper one sixfold, and reversal swaps those. The polar shift is the middle anion's height over the metals' mean. A metal counts as sixfold if its second distance to that anion is under 1.38 times its first, unless both metals' are over 1.3 times and they have slid over 0.3 of the lattice constant from the stacking AbCaB. The barrier is the top of the path over the polar form, with that form's lattice held. Polarisations, energies and gaps weren't checked against measurements. r²SCAN+rVV10's polar displacements are 21% off those measured in bulk crystals."], "members": [{"member": "Al₂Se₂Te (Se–Al–Te–Al–Se from the bottom)", "note": "In r²SCAN+rVV10, r²SCAN, PBEsol and LDA another form lies lower. In PBEsol and LDA its path has a deeper well, and so a climb that is greater than the barrier. In r²SCAN+rVV10, r²SCAN, PBEsol and LDA its energies are single points with 18×18 k-points, which is finer than in most cases. Its own record lists a doubt.", "r²SCAN+rVV10": 0.787, "r²SCAN": 0.834, "PBEsol": 0.475, "PBEsol with spin–orbit coupling": 0.204, "LDA": 0.423, "HSE06": 1.088}, {"member": "In₂Se₂Te (Se–In–Te–In–Se from the bottom)", "note": "In r²SCAN+rVV10, r²SCAN, PBEsol and LDA another form lies lower. In r²SCAN+rVV10, r²SCAN, PBEsol and LDA its path has a deeper well, and so a climb that is greater than the barrier. In r²SCAN+rVV10, r²SCAN, PBEsol and LDA its energies are single points with 18×18 k-points, which is finer than in most cases. In PBEsol, PBEsol with spin–orbit coupling and LDA a gap is under 0.15 eV, or closed. So small a gap is rough, since the k-mesh and the smearing can move it by a few hundredths of an eV or more. Its HSE06 values are at 500 eV and 9×9 k-points, which is finer than in most cases. Its own record lists a doubt.", "r²SCAN+rVV10": 0.297, "r²SCAN": 0.293, "PBEsol": 0.0, "PBEsol with spin–orbit coupling": 0.065, "LDA": -0.001, "HSE06": 0.597}], "agreement": {"margin": 0.02, "all methods": {"on_each_member's_sign": {"agree": 1, "disagree": 0, "too_close_to_tell": 1}, "on_each_pair's_order": {"agree": 1, "disagree": 0}}, "r²SCAN against r²SCAN+rVV10": {"on_each_member's_sign": {"agree": 2, "disagree": 0}, "on_each_pair's_order": {"agree": 1, "disagree": 0}, "mean_difference": 0.0215, "mean_absolute_difference_as_percent_of_the_mean_size": 4.7, "mean_absolute_difference_in_changes_between_members_as_percent_of_their_mean_size": 10.4}, "PBEsol against r²SCAN+rVV10": {"on_each_member's_sign": {"agree": 1, "disagree": 0, "too_close_to_tell": 1}, "on_each_pair's_order": {"agree": 1, "disagree": 0}, "mean_difference": -0.304, "mean_absolute_difference_as_percent_of_the_mean_size": 56.2, "mean_absolute_difference_in_changes_between_members_as_percent_of_their_mean_size": 3.1}, "PBEsol with spin–orbit coupling against r²SCAN+rVV10": {"on_each_member's_sign": {"agree": 2, "disagree": 0}, "on_each_pair's_order": {"agree": 1, "disagree": 0}, "mean_difference": -0.408, "mean_absolute_difference_as_percent_of_the_mean_size": 75.2, "mean_absolute_difference_in_changes_between_members_as_percent_of_their_mean_size": 71.6}, "LDA against r²SCAN+rVV10": {"on_each_member's_sign": {"agree": 1, "disagree": 0, "too_close_to_tell": 1}, "on_each_pair's_order": {"agree": 1, "disagree": 0}, "mean_difference": -0.331, "mean_absolute_difference_as_percent_of_the_mean_size": 61.1, "mean_absolute_difference_in_changes_between_members_as_percent_of_their_mean_size": 13.5}, "HSE06 against r²SCAN+rVV10": {"on_each_member's_sign": {"agree": 2, "disagree": 0}, "on_each_pair's_order": {"agree": 1, "disagree": 0}, "mean_difference": 0.3, "mean_absolute_difference_as_percent_of_the_mean_size": 55.4, "mean_absolute_difference_in_changes_between_members_as_percent_of_their_mean_size": 0.2}}}]}